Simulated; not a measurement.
{"formula": "Ba6Cu3N5", "space_group": "P4_2mc", "property": "electric field gradients and quadrupole couplings", "method": {"name": "r²SCAN", "program": "dft", "known_error": "In our tests on 74 crystals, 83 quadrupole couplings of various elements lay typically 10% from the measured ones, and within 25% four times in five, though small ones can be far off."}, "notes": ["The gradients are for atoms at rest. Vzz is the tensor's principal value of largest size. A coupling is the size of eQVzz/h, for the isotope's tabulated quadrupole moment Q (Stone, IAEA, INDC(NDS)-0833, 2021). A site's number counts its element's sites in the structure's order."], "caution": "Some of these results are doubtful; see the notes after them.", "structure": {"cell": {"a": 9.062, "c": 7.675}, "sites": [["Ba", "2a", 0, 0, -0.011], ["Ba", "2c", 0, 0.5, 0], ["Ba", "8f", 0.2647, 0.3054, 0.6828], ["Cu", "2b", 0.5, 0.5, 0.4449], ["Cu", "4d", 0.3637, 0, 0.903], ["N", "2c", 0, 0.5, 0.5876], ["N", "4d", 0.2255, 0, 0.7235], ["N", "4e", 0.2966, 0.5, 0.9562]], "relaxed_in": "r²SCAN", "starting_structure": "a guess, made by putting other elements into another crystal's structure, and relaxing or resizing it with learned potentials"}, "values": {"sites": {"Ba1": {"Vzz_1e21_V_per_m2": -11.7, "asymmetry": 0.16, "isotope": "137Ba", "quadrupole_coupling_size_MHz": 67.0, "highest_NQR_line_MHz": 33.6}, "Ba2": {"Vzz_1e21_V_per_m2": -20.4, "asymmetry": 0.35, "isotope": "137Ba", "quadrupole_coupling_size_MHz": 117, "highest_NQR_line_MHz": 59.5}, "Ba3": {"Vzz_1e21_V_per_m2": -8.71, "asymmetry": 0.62, "isotope": "137Ba", "quadrupole_coupling_size_MHz": 49.7, "highest_NQR_line_MHz": 26.4}, "Cu1": {"Vzz_1e21_V_per_m2": -14.3, "asymmetry": 0.1, "Vzz_axis": "at right angles to c (towards a neighbouring N)", "isotope": "63Cu", "quadrupole_coupling_size_MHz": 76.3, "highest_NQR_line_MHz": 38.2}, "Cu2": {"Vzz_1e21_V_per_m2": -13.0, "asymmetry": 0.03, "Vzz_axis": "towards a neighbouring N", "isotope": "63Cu", "quadrupole_coupling_size_MHz": 69.4, "highest_NQR_line_MHz": 34.7}, "N1": {"Vzz_1e21_V_per_m2": -0.54, "asymmetry": 0.84, "isotope": "14N", "quadrupole_coupling_size_MHz": 0.269, "highest_NQR_line_MHz": 0.258}, "N2": {"Vzz_1e21_V_per_m2": 1.59, "asymmetry": 0.64, "isotope": "14N", "quadrupole_coupling_size_MHz": 0.787, "highest_NQR_line_MHz": 0.716}, "N3": {"Vzz_1e21_V_per_m2": 0.9, "asymmetry": 0.25, "isotope": "14N", "quadrupole_coupling_size_MHz": 0.445, "highest_NQR_line_MHz": 0.362}}}, "ground_state": {"method": "r²SCAN", "program": "dft", "energy_above_hull_meV_per_atom": 7, "magnetic_order": "none"}, "notes_on_the_results": {"notes": ["By Löwdin's projections, Cu1's d orbitals hold 9.57 electrons, and dxy + dx²−y² − (dxz + dyz)/2 − dz² is +0.28, with z along the axis of Vzz; Cu2's d orbitals hold 9.58 electrons, and dxy + dx²−y² − (dxz + dyz)/2 − dz² is +0.26, with z along the axis of Vzz. These counts move charge from anions to cations, so they compare only between sites with like neighbours, and to about 0.03 electron. A positive imbalance makes Vzz more positive, but uneven p orbitals, which aren't counted, often outweigh it.", "Where the asymmetry is near 1, Vzz's sign and axis say little.", "The remaining notes are on the crystal's structure and ground state.", "At its size, the gap in r²SCAN is typically 20 to 40% too narrow, by our tests, and can be under half the real one."]}, "run_times": {"this_property": ["r²SCAN single point with electric field gradients (28 atoms, 72 k-points): 1.7 min on 4 vCPUs (AMD EPYC).", "r²SCAN single point (28 atoms, 72 k-points): 2.2 min on 4 vCPUs (AMD EPYC).", "Together these used 16 vCPU-minutes."]}}